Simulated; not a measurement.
{"series": "addition to dangling bonds, as the reaction changes (crystal: Si; face: (001)-2×1 with unrebonded SB steps; cover of the other sites: H; at two neighbouring atoms of a step's edge (bare Si and bare Si))", "what_changes": "the reaction", "about": "These values are gathered from the members' own records, and the series may have further members that aren't given here. A pair of members is compared in the methods that have both. The methods disagree on it if two put it in opposite orders, each by more than any stated margin, and it's otherwise too close to tell if one is within that margin. Signs are counted likewise. A percentage is null where the mean size is within the margin. Agreement between methods doesn't show that they're right.", "quantities": [{"quantity": "the barrier from the lowest earlier minimum on the surface to the saddle, in eV"}, {"quantity": "the largest rise on the whole way from the reactants to the products, any desorption included, in eV", "methods_and_checks": ["Plane-wave PAW DFT on slabs in the DFT code, with no zero-point terms. A learned potential proposed the structures, r²SCAN+rVV10 converged them, and any other method is a single point on those. This sort of step missed our check against measurements. Against the measured activation energy of acetylene's sticking on Si(001), with zero-point terms added and the lowest of our mechanisms, r²SCAN+rVV10 was 0.50 eV too low (311% of its size). On the same structures the error was 0.48 eV (302%) in HSE06-D3(BJ), 0.41 eV (255%) in rev-vdW-DF2, 0.01 eV (6%) in RPBE. An apparent activation energy of sticking is only a rough measure of the saddle's energy from the gas. RPBE has no dispersion term, so can put a state that dispersion binds, as it does a large adsorbed molecule, far too high. The methods' agreement is therefore also counted without it."], "members": [{"member": "C₂H₂(g) → C₂H₂*", "note": "Its own record says why its value may be off, so it's left out here."}, {"member": "C₂H₄(g) → C₂H₄*", "note": "Its own record lists a doubt.", "r²SCAN+rVV10": 0.07, "HSE06-D3(BJ)": 0.09, "rev-vdW-DF2": 0.05, "RPBE": 0.19}, {"member": "GeCl₂(g) → GeCl₂*", "note": "A path with no barrier was found. The rise from the adsorbed complex is unknown."}, {"member": "GeH₂(g) → GeH₂*", "note": "A path with no barrier was found. The rise from the adsorbed complex is unknown."}, {"member": "SiCl₂(g) → SiCl₂*", "note": "No saddle was found. Its own record lists a doubt.", "r²SCAN+rVV10": 0.0}, {"member": "SiHCl(g) → SiHCl*", "note": "No saddle was found. Its own record lists a doubt.", "r²SCAN+rVV10": 0.0}, {"member": "SiH₂(g) → SiH₂*", "note": "Its own record lists a doubt. Its barrier counts from a state that already has one of the new bonds, so its saddle is only the later part's.", "r²SCAN+rVV10": 0.08, "HSE06-D3(BJ)": 0.07, "rev-vdW-DF2": 0.02, "RPBE": 0.06}], "agreement": {"margin": 0.03, "all methods but RPBE": {"on_each_member's_sign": {"agree": 1, "disagree": 0, "too_close_to_tell": 1}, "on_each_pair's_order": {"agree": 0, "disagree": 0, "too_close_to_tell": 1}}, "all methods": {"on_each_member's_sign": {"agree": 1, "disagree": 0, "too_close_to_tell": 1}, "on_each_pair's_order": {"agree": 0, "disagree": 0, "too_close_to_tell": 1}}, "HSE06-D3(BJ) against r²SCAN+rVV10": {"on_each_member's_sign": {"agree": 2, "disagree": 0}, "on_each_pair's_order": {"agree": 0, "disagree": 0, "too_close_to_tell": 1}, "mean_difference": 0.005, "mean_absolute_difference_as_percent_of_the_mean_size": 20.0, "mean_absolute_difference_in_changes_between_members_as_percent_of_their_mean_size": null}, "rev-vdW-DF2 against r²SCAN+rVV10": {"on_each_member's_sign": {"agree": 1, "disagree": 0, "too_close_to_tell": 1}, "on_each_pair's_order": {"agree": 0, "disagree": 0, "too_close_to_tell": 1}, "mean_difference": -0.04, "mean_absolute_difference_as_percent_of_the_mean_size": 53.3, "mean_absolute_difference_in_changes_between_members_as_percent_of_their_mean_size": null}, "RPBE against r²SCAN+rVV10": {"on_each_member's_sign": {"agree": 2, "disagree": 0}, "on_each_pair's_order": {"agree": 0, "disagree": 0, "too_close_to_tell": 1}, "mean_difference": 0.05, "mean_absolute_difference_as_percent_of_the_mean_size": 93.3, "mean_absolute_difference_in_changes_between_members_as_percent_of_their_mean_size": null}}}, {"quantity": "the saddle's energy from the gas, in eV", "methods_and_checks": ["Plane-wave PAW DFT on slabs in the DFT code, with no zero-point terms. A learned potential proposed the structures, r²SCAN+rVV10 converged them, and any other method is a single point on those. This sort of step missed our check against measurements. Against the measured activation energy of acetylene's sticking on Si(001), with zero-point terms added and the lowest of our mechanisms, r²SCAN+rVV10 was 0.50 eV too low (311% of its size). On the same structures the error was 0.48 eV (302%) in HSE06-D3(BJ), 0.41 eV (255%) in rev-vdW-DF2, 0.01 eV (6%) in RPBE. An apparent activation energy of sticking is only a rough measure of the saddle's energy from the gas. RPBE has no dispersion term, so can put a state that dispersion binds, as it does a large adsorbed molecule, far too high. The methods' agreement is therefore also counted without it."], "members": [{"member": "C₂H₂(g) → C₂H₂*", "note": "Its own record says why its value may be off, so it's left out here."}, {"member": "C₂H₄(g) → C₂H₄*", "note": "Its own record lists a doubt.", "r²SCAN+rVV10": -0.43, "HSE06-D3(BJ)": -0.49, "rev-vdW-DF2": -0.56, "RPBE": 0.19}, {"member": "GeCl₂(g) → GeCl₂*", "note": "A path with no barrier was found."}, {"member": "GeH₂(g) → GeH₂*", "note": "A path with no barrier was found."}, {"member": "SiCl₂(g) → SiCl₂*", "note": "A path with no barrier was found."}, {"member": "SiHCl(g) → SiHCl*", "note": "A path with no barrier was found."}, {"member": "SiH₂(g) → SiH₂*", "note": "Its own record lists a doubt. Its barrier counts from a state that already has one of the new bonds, so its saddle is only the later part's.", "r²SCAN+rVV10": -2.65, "HSE06-D3(BJ)": -2.75, "rev-vdW-DF2": -2.5, "RPBE": -1.97}], "agreement": {"margin": 0.03, "all methods but RPBE": {"on_each_member's_sign": {"agree": 2, "disagree": 0}, "on_each_pair's_order": {"agree": 1, "disagree": 0}}, "all methods": {"on_each_member's_sign": {"agree": 1, "disagree": 1}, "on_each_pair's_order": {"agree": 1, "disagree": 0}}, "HSE06-D3(BJ) against r²SCAN+rVV10": {"on_each_member's_sign": {"agree": 2, "disagree": 0}, "on_each_pair's_order": {"agree": 1, "disagree": 0}, "mean_difference": -0.08, "mean_absolute_difference_as_percent_of_the_mean_size": 5.2, "mean_absolute_difference_in_changes_between_members_as_percent_of_their_mean_size": 1.8}, "rev-vdW-DF2 against r²SCAN+rVV10": {"on_each_member's_sign": {"agree": 2, "disagree": 0}, "on_each_pair's_order": {"agree": 1, "disagree": 0}, "mean_difference": 0.01, "mean_absolute_difference_as_percent_of_the_mean_size": 9.1, "mean_absolute_difference_in_changes_between_members_as_percent_of_their_mean_size": 12.6}, "RPBE against r²SCAN+rVV10": {"on_each_member's_sign": {"agree": 1, "disagree": 1}, "on_each_pair's_order": {"agree": 1, "disagree": 0}, "mean_difference": 0.65, "mean_absolute_difference_as_percent_of_the_mean_size": 42.2, "mean_absolute_difference_in_changes_between_members_as_percent_of_their_mean_size": 2.7}}}, {"quantity": "the reaction energy, in eV", "methods_and_checks": ["Plane-wave PAW DFT on slabs in the DFT code, with no zero-point terms. A learned potential proposed the structures, r²SCAN+rVV10 converged them, and any other method is a single point on those. This sort of step missed our check against measurements. Against the measured activation energy of acetylene's sticking on Si(001), with zero-point terms added and the lowest of our mechanisms, r²SCAN+rVV10 was 0.50 eV too low (311% of its size). On the same structures the error was 0.48 eV (302%) in HSE06-D3(BJ), 0.41 eV (255%) in rev-vdW-DF2, 0.01 eV (6%) in RPBE. An apparent activation energy of sticking is only a rough measure of the saddle's energy from the gas. RPBE has no dispersion term, so can put a state that dispersion binds, as it does a large adsorbed molecule, far too high. The methods' agreement is therefore also counted without it."], "members": [{"member": "C₂H₂(g) → C₂H₂*", "note": "Its own record lists a doubt. Its barrier counts from a state that already has one of the new bonds, so its saddle is only the later part's.", "r²SCAN+rVV10": -3.35, "HSE06-D3(BJ)": -3.45, "rev-vdW-DF2": -3.32, "RPBE": -2.67}, {"member": "C₂H₄(g) → C₂H₄*", "note": "Its own record lists a doubt.", "r²SCAN+rVV10": -2.45, "HSE06-D3(BJ)": -2.57, "rev-vdW-DF2": -2.42, "RPBE": -1.67}, {"member": "GeCl₂(g) → GeCl₂*", "note": "Its own record lists a doubt.", "r²SCAN+rVV10": -1.8, "HSE06-D3(BJ)": -1.95, "rev-vdW-DF2": -1.66, "RPBE": -0.82}, {"member": "GeH₂(g) → GeH₂*", "note": "Its own record lists a doubt.", "r²SCAN+rVV10": -3.4, "HSE06-D3(BJ)": -3.48, "rev-vdW-DF2": -3.2, "RPBE": -2.61}, {"member": "SiCl₂(g) → SiCl₂*", "note": "Its own record lists a doubt.", "r²SCAN+rVV10": -2.46, "HSE06-D3(BJ)": -2.63, "rev-vdW-DF2": -2.29, "RPBE": -1.49}, {"member": "SiHCl(g) → SiHCl*", "note": "Its own record lists a doubt.", "r²SCAN+rVV10": -3.62, "HSE06-D3(BJ)": -3.75, "rev-vdW-DF2": -3.41, "RPBE": -2.8}, {"member": "SiH₂(g) → SiH₂*", "note": "Its own record lists a doubt. Its barrier counts from a state that already has one of the new bonds, so its saddle is only the later part's.", "r²SCAN+rVV10": -3.97, "HSE06-D3(BJ)": -4.07, "rev-vdW-DF2": -3.8, "RPBE": -3.29}], "agreement": {"margin": 0.03, "all methods but RPBE": {"on_each_member's_sign": {"agree": 7, "disagree": 0}, "on_each_pair's_order": {"agree": 19, "disagree": 2}}, "all methods": {"on_each_member's_sign": {"agree": 7, "disagree": 0}, "on_each_pair's_order": {"agree": 19, "disagree": 2}}, "HSE06-D3(BJ) against r²SCAN+rVV10": {"on_each_member's_sign": {"agree": 7, "disagree": 0}, "on_each_pair's_order": {"agree": 19, "disagree": 0, "too_close_to_tell": 2}, "mean_difference": -0.121, "mean_absolute_difference_as_percent_of_the_mean_size": 4.0, "mean_absolute_difference_in_changes_between_members_as_percent_of_their_mean_size": 4.1}, "rev-vdW-DF2 against r²SCAN+rVV10": {"on_each_member's_sign": {"agree": 7, "disagree": 0}, "on_each_pair's_order": {"agree": 19, "disagree": 1, "too_close_to_tell": 1}, "mean_difference": 0.136, "mean_absolute_difference_as_percent_of_the_mean_size": 4.5, "mean_absolute_difference_in_changes_between_members_as_percent_of_their_mean_size": 9.3}, "RPBE against r²SCAN+rVV10": {"on_each_member's_sign": {"agree": 7, "disagree": 0}, "on_each_pair's_order": {"agree": 19, "disagree": 1, "too_close_to_tell": 1}, "mean_difference": 0.814, "mean_absolute_difference_as_percent_of_the_mean_size": 27.1, "mean_absolute_difference_in_changes_between_members_as_percent_of_their_mean_size": 15.5}}}]}